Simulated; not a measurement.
{"property": "binding energies and charge levels of a defect pair", "host": "wurtzite AlN", "formula": "AlN", "space_group": "P6_3mc", "defect": "Hf on a site of Al next to Ti on a site of Al", "symbol": "Hf_Al–Ti_Al", "method": "The defects' values and the gaps are calculated by DFT, and not measured. The main ones are the hybrid HSE06's, with PBE0's and r²SCAN's beside them where those were obtained. The program is the DFT code, a plane-wave PAW code, at 420 eV, with one mean-value k-point in each supercell. In every functional the cell is held at r²SCAN's lattice, and the host's sites and the distances between them are r²SCAN's. At each charge r²SCAN relaxed many starts in the small cell (sites, bonds made or broken, spins and random moves), and the best of those in the main cell. HSE06 then relaxed the best few at the charges that might be stable, with further starts where a carrier might settle on one atom. PBE0, whose gap is wider, relaxed HSE06's lowest states again. Charged cells have Kumagai and Oba's correction (Phys. Rev. B 89, 195205), by our own code, with the static permittivity. Band edges are the perfect crystal's in the same functional, a hybrid's from a coarse mesh plus r²SCAN's change to a fine one, and they aren't shifted to the measured gap. As a check of the size, r²SCAN's lowest structures were relaxed again in the large cell. There is no spin–orbit coupling, dispersion term or vibrational energy. Each run's spin is collinear and fixed. Open shells with no net spin were tried only on dangling bonds in a covalent crystal, or where some moments had turned over by themselves. Holes on separate anions were mostly tried only with parallel spins, so their net spin is undecided.", "known_error": "Against 60 measured levels of pairs, most of them in Si and none a deep one in an oxide, this method's HSE06 missed by 0.09 eV on average and by at most 0.42, so close levels or spins may be in the wrong order, and 14 of the 60 came out metastable or at or beyond a band's edge. Against 18 measured binding energies HSE06 missed by 0.21 eV on average and by at most 0.74, nearly always binding too strongly. Other functionals' values weren't checked against measurements. Levels in wide-gap oxides and nitrides are probably less sure, since they move with the share of exact exchange. The large cell moved about 95% of r²SCAN's levels and bindings by 0.09 eV or less, though it tends to move a layered host's further. Searching 61 defects again, with three times the random moves, found a lower state in HSE06 for 5 of them, by 0.2 to 0.5 eV, and at 7 of 183 stable charges.", "definitions": "The two parts are nearest neighbours of their kinds of site, and an interstitial lies beside its partner or on an atom beside it. A binding energy is the separate parts' energy less the pair's, so it's positive where they attract. At a fixed charge the parts share it in the cheapest way that their counted states allow, which may leave a hole (h⁺) or an electron (e⁻) to the crystal. At a given Fermi level each has its own stable charge, and electrons come and go at that level. A neutral defect is the lowest of its neutral state and its charged ones with their carriers given to the crystal, at the band's edge or self-trapped. Each charge has the lowest sites, shape and spin that were found for it, so a level may join states on unlike sites. Levels are thermodynamic. Stable charges, structures and unlabelled values are HSE06's. A level at or just beyond an edge is of a localised state, and may lie inside the real gap, above all where HSE06's is too narrow. Another functional's values are for the same charges, from its own valence band, and may lie outside its own gap. They're left out where no such state was obtained in it, or its lowest isn't counted. A state isn't counted if a carrier has over 30% of its weight spread on the far half of the atoms, so shallow, hydrogen-like levels are missing, and such a donor or acceptor shows as charged across the gap. Nor is one in which the host breaks down at an extreme charge, by joining its anions with more holes than the parts bring or by further atoms leaving their sites, though most that have a milder charge's shape do count, as do most pairs with v_O at +2. Such states weren't searched in full. A state's energy is its cell's less the perfect cell's, with its electrons exchanged at the valence band's top and no reservoir for its atoms. Its nearest atoms are in Å from its middle. An atom's moment is the spin in its share of the cell, which can be a neighbour's dangling bond's. A small v is a vacancy.", "notes_with_values_in_HSE06_unless_they_name_another_method": ["Some of these results are doubtful; see the notes after them."], "band_gap_eV": {"HSE06": 5.6, "PBE0": 6.32, "r2SCAN": 4.88}, "binding_energies": {"at_fixed_charge": [{"reaction": "Hf_Al(+1) + Ti_Al(+1) → Hf_Al–Ti_Al(+2)", "binding_eV": {"HSE06": -0.51, "PBE0": -0.51, "r2SCAN": -0.5, "r2SCAN_in_the_large_cell": -0.49}}, {"reaction": "Hf_Al(+1) + Ti_Al(0) → Hf_Al–Ti_Al(+1)", "binding_eV": {"HSE06": 0.21, "PBE0": 0.21, "r2SCAN": 0.27, "r2SCAN_in_the_large_cell": 0.27}}, {"reaction": "Hf_Al(0) + Ti_Al(0) → Hf_Al–Ti_Al(0)", "binding_eV": {"HSE06": 1.0, "PBE0": 1.0, "r2SCAN": 1.06, "r2SCAN_in_the_large_cell": 1.08}}, {"reaction": "Hf_Al(0) + Ti_Al(-1) → Hf_Al–Ti_Al(-1)", "binding_eV": {"HSE06": 0.91, "PBE0": 0.91, "r2SCAN": 1.07, "r2SCAN_in_the_large_cell": 1.08}}], "by_fermi_level_in_HSE06": [{"fermi_level": "the valence band's top", "reaction": "Hf_Al(+1) + Ti_Al(+1) → Hf_Al–Ti_Al(+2)", "binding_eV": {"HSE06": -0.51}}, {"fermi_level": "mid-gap", "reaction": "Hf_Al(+1) + Ti_Al(+1) → Hf_Al–Ti_Al(+2)", "binding_eV": {"HSE06": -0.51}}, {"fermi_level": "the conduction band's bottom", "reaction": "Hf_Al(-1) + Ti_Al(-1) → Hf_Al–Ti_Al(-1) + e⁻", "binding_eV": {"HSE06": 0.76}}], "between_neutral_defects_in_HSE06": {"binding_eV": {"HSE06": 1.0}, "with_their_carriers_in_the_crystal": []}, "further_apart_in_r2SCAN": {"charge": 2, "about": "Some pairings beyond nearest neighbours, on the nearest pair's kinds of site, each relaxed once at its spin, with no search. A negative energy means that it's bound more strongly.", "pairings": [{"sites_apart_Å": 4.37, "energy_above_the_nearest_pair_eV": {"r2SCAN": -0.13}}, {"sites_apart_Å": 4.37, "energy_above_the_nearest_pair_eV": {"r2SCAN": -0.1}}]}}, "stable_charges_in_HSE06": [2, 1, 0, -1], "charge_transition_levels": [{"transition": "(+2/+1)", "above_valence_band_eV": {"HSE06": 2.84, "PBE0": 3.22, "r2SCAN": 2.48, "r2SCAN_in_the_large_cell": 2.48}, "below_conduction_band_in_HSE06_eV": 2.75}, {"transition": "(+1/0)", "above_valence_band_eV": {"HSE06": 4.15, "PBE0": 4.53, "r2SCAN": 3.54, "r2SCAN_in_the_large_cell": 3.53}, "below_conduction_band_in_HSE06_eV": 1.45}, {"transition": "(0/-1)", "above_valence_band_eV": {"HSE06": 5.04, "PBE0": 5.42, "r2SCAN": 4.39, "r2SCAN_in_the_large_cell": 4.38}, "below_conduction_band_in_HSE06_eV": 0.56}], "levels_at_or_just_beyond_an_edge_in_HSE06": [{"transition": "(-1/-2)", "above_valence_band_eV": {"HSE06": 5.68, "PBE0": 6.07, "r2SCAN": 5.11, "r2SCAN_in_the_large_cell": 5.06}, "below_conduction_band_in_HSE06_eV": -0.08, "below_conduction_band_in_PBE0_eV": 0.25}], "parts_alone": {"Hf_Al": {"stable_charges_in_HSE06": [1, 0, -1], "charge_transition_levels": [{"transition": "(+1/0)", "above_valence_band_eV": {"HSE06": 4.94, "PBE0": 5.32, "r2SCAN": 4.33, "r2SCAN_in_the_large_cell": 4.34}, "below_conduction_band_in_HSE06_eV": 0.66}, {"transition": "(0/-1)", "above_valence_band_eV": {"HSE06": 5.45, "PBE0": 5.83, "r2SCAN": 4.87, "r2SCAN_in_the_large_cell": 4.87}, "below_conduction_band_in_HSE06_eV": 0.15}]}, "Ti_Al": {"stable_charges_in_HSE06": [1, 0, -1], "charge_transition_levels": [{"transition": "(+1/0)", "above_valence_band_eV": {"HSE06": 3.56, "PBE0": 3.93, "r2SCAN": 3.25, "r2SCAN_in_the_large_cell": 3.25}, "below_conduction_band_in_HSE06_eV": 2.04}, {"transition": "(0/-1)", "above_valence_band_eV": {"HSE06": 4.95, "PBE0": 5.33, "r2SCAN": 4.4, "r2SCAN_in_the_large_cell": 4.38}, "below_conduction_band_in_HSE06_eV": 0.65}]}}, "states": [{"method": "HSE06", "charge": 2, "stable_for_fermi_levels_eV": [0.0, 2.84], "net_spin_μB": 0, "structure": "One Hf lies on a 4-fold site of Al, with 5 N at 2.01 to 2.95 Å. One Ti lies on a 4-fold site of Al, with 4 N at 1.89 to 1.93 Å. Those two atoms are 3.15 Å apart.", "energy_eV": {"HSE06": -17148.925}, "of_which_Kumagai_Oba_correction_eV": 1.369, "nearest_atoms": ["Hf 0.80 0.47 1.28", "Ti -0.80 -0.47 -1.28", "N -2.36 0.48 -1.77", "N -0.76 -2.29 -1.76", "N 0.83 0.48 -1.67", "N -0.89 -0.52 0.66", "N 2.47 -0.50 0.70", "N 0.81 2.40 0.70", "N 0.80 0.46 3.31"], "next_state_found": {"method": "HSE06", "higher_by_eV": {"HSE06": 0.03}, "net_spin_μB": 0, "structure": "One Hf lies on a 4-fold site of Al, with 5 N at 2.01 to 2.84 Å. One Ti lies on a 4-fold site of Al, with 4 N at 1.90 to 1.93 Å. Those two atoms are 3.20 Å apart."}}, {"method": "HSE06", "charge": 1, "stable_for_fermi_levels_eV": [2.84, 4.15], "net_spin_μB": 1, "structure": "One Hf lies on a 4-fold site of Al, with 5 N at 2.01 to 2.90 Å. One Ti lies on a 4-fold site of Al, with 4 N at 1.94 to 2.08 Å. Those two atoms are 3.15 Å apart. Its largest moments, in μB, are 0.82 on Ti.", "energy_eV": {"HSE06": -17146.08}, "of_which_Kumagai_Oba_correction_eV": 0.479, "nearest_atoms": ["Hf 0.81 0.47 1.27", "Ti -0.81 -0.47 -1.27", "N -2.40 0.55 -1.71", "N -0.72 -2.36 -1.71", "N -0.89 -0.52 0.81", "N 2.50 -0.51 0.76", "N 0.81 2.43 0.76", "N 0.93 0.54 -1.63", "N 0.82 0.47 3.33"], "next_state_found": {"method": "HSE06", "higher_by_eV": {"HSE06": 0.14}, "net_spin_μB": 1, "structure": "One Hf lies on a 4-fold site of Al, with 5 N at 2.02 to 2.91 Å. One Ti lies on a 4-fold site of Al, with 4 N at 1.95 to 2.06 Å. Those two atoms are 3.11 Å apart. Its largest moments, in μB, are 0.81 on Ti."}}, {"method": "HSE06", "charge": 0, "stable_for_fermi_levels_eV": [4.15, 5.04], "net_spin_μB": 2, "structure": "One Hf lies on a 4-fold site of Al, with 4 N at 2.02 to 2.09 Å. One Ti lies on a 4-fold site of Al, with 4 N at 1.99 to 2.10 Å. Those two atoms are 2.91 Å apart. Its largest moments, in μB, are 1.25 on Ti and 0.25 on Hf.", "energy_eV": {"HSE06": -17141.932}, "of_which_Kumagai_Oba_correction_eV": 0, "nearest_atoms": ["Hf -0.74 -1.25 0.00", "Ti 0.74 1.25 0.00", "N 2.46 0.42 -0.58", "N -1.05 0.63 -0.68", "N 0.88 -2.33 -0.61", "N -0.83 -1.32 2.06", "N 0.75 1.38 2.07", "N -2.48 -2.26 -0.57", "N 0.72 3.28 -0.56"], "next_state_found": {"method": "HSE06", "higher_by_eV": {"HSE06": 0.07}, "net_spin_μB": 2, "structure": "One Hf lies on a 4-fold site of Al, with 5 N at 2.00 to 2.82 Å. One Ti lies on a 4-fold site of Al, with 4 N at 2.03 to 2.19 Å. Those two atoms are 2.95 Å apart. Its largest moments, in μB, are 1.36 on Ti, 0.17 on Hf and 0.10 on N."}}, {"method": "HSE06", "charge": -1, "stable_for_fermi_levels_eV": [5.04, 5.6], "net_spin_μB": 3, "structure": "One Hf lies on a 4-fold site of Al, with 4 N at 2.02 to 2.15 Å. One Ti lies on a 4-fold site of Al, with 4 N at 2.06 to 2.18 Å. Those two atoms are 2.75 Å apart. Its largest moments, in μB, are 1.66 on Ti, 0.45 on Hf and 0.11 on N.", "energy_eV": {"HSE06": -17136.894}, "of_which_Kumagai_Oba_correction_eV": -0.079, "nearest_atoms": ["Hf -0.70 -1.18 -0.02", "Ti 0.70 1.18 0.02", "N -1.11 0.63 -0.80", "N 0.88 -2.33 -0.67", "N 2.49 0.43 -0.68", "N -0.83 -1.32 2.06", "N 0.74 1.42 2.12", "N -2.48 -2.24 -0.61", "N 0.72 3.28 -0.59"], "next_state_found": {"method": "HSE06", "higher_by_eV": {"HSE06": 0.03}, "net_spin_μB": 1, "structure": "One Hf lies on a 4-fold site of Al, with 4 N at 2.04 to 2.19 Å. One Ti lies on a 4-fold site of Al, with 4 N at 1.99 to 2.20 Å. Those two atoms are 2.77 Å apart. Its largest moments, in μB, are 0.79 on Ti."}}, {"method": "HSE06", "charge": -2, "stable_for_fermi_levels_eV": null, "net_spin_μB": 0, "structure": "One Ti lies on a 4-fold site of Al, with 4 N at 2.05 to 2.15 Å and 1 Hf at 2.60 Å. One Hf lies 0.53 Å from a 4-fold site of Al, with 5 N at 2.04 to 2.64 Å and 1 Ti at 2.60 Å. Those two atoms are 2.60 Å apart.", "energy_eV": {"HSE06": -17131.211}, "of_which_Kumagai_Oba_correction_eV": 0.254}, {"method": "HSE06", "charge": -3, "stable_for_fermi_levels_eV": null, "net_spin_μB": 1, "structure": "One Ti lies 0.33 Å from a 4-fold site of Al, with 4 N at 1.96 to 2.23 Å and 1 Hf at 2.59 Å. One Hf lies 0.31 Å from a 4-fold site of Al, with 4 N at 2.02 to 2.31 Å and 1 Ti at 2.59 Å. Those two atoms are 2.59 Å apart. Its largest moments, in μB, are 0.78 on Ti.", "energy_eV": {"HSE06": -17124.877}, "of_which_Kumagai_Oba_correction_eV": 0.955}], "search": {"charges_tried": [-4, -3, -2, -1, 0, 1, 2, 3, 4], "r2SCAN_relaxations_in_the_small_cell": 451, "r2SCAN_relaxations_in_the_main_cell": 51, "HSE06_relaxations": 20}, "host_crystal": {"lattice": "relaxed in r²SCAN", "primitive_cell_Å": ["3.1066 0.0000 0.0000", "-1.5533 2.6904 0.0000", "0.0000 0.0000 4.9785"], "atoms_Å": ["Al 0.0000 1.7936 0.0010", "Al 1.5533 0.8968 2.4902", "N 0.0000 1.7936 1.9008", "N 1.5533 0.8968 4.3900"], "static_permittivity_in_r2SCAN_xx_yy_zz": [7.7, 7.7, 9.1], "supercells": {"small": {"atoms": 72, "nearest_image_Å": 9.6}, "main": {"atoms": 160, "nearest_image_Å": 12.4, "matrix": [[-4, 0, 0], [1, -2, 2], [2, 5, 0]], "k_point": [0.188, 0.145, 0.25]}, "large": {"atoms": 320, "nearest_image_Å": 15.9}}}, "notes_on_the_results": {"notes_with_values_in_HSE06_unless_they_name_another_method": ["Hf_Al–Ti_Al(-1) has another spin within 0.1 eV, so its spin is undecided.", "Hf_Al–Ti_Al(-2) has another spin within 0.1 eV, so its spin is undecided.", "Hf_Al(-1) has another spin within 0.1 eV, so its spin is undecided."]}, "run_times": ["search of many r²SCAN relaxations, four at a time, in the small cell, 13 runs (72 atoms): 329 to 1,193 s each on 16 vCPUs (AMD EPYC, Intel Xeon).", "r²SCAN relaxation, in the main cell, 55 runs: 26 to 383 s each on 8 vCPUs (AMD EPYC, Intel Xeon).", "HSE06 band edges, in the primitive cell (4 atoms): 8 s on 32 vCPUs (AMD EPYC).", "r²SCAN band edges, in the primitive cell, 2 runs (4 atoms): 6 to 10 s each on 32 vCPUs (AMD EPYC).", "HSE06 relaxation, in the main cell, 21 runs: 5 to 19 s each on one H100.", "r²SCAN relaxation, in the large cell: 29 s on 32 vCPUs (AMD EPYC).", "r²SCAN relaxation, in the large cell, 5 runs: 5 to 7 s each on one H100.", "PBE0 relaxation, in the main cell, 6 runs: 4 to 8 s each on one H100.", "PBE0 band edges, in the primitive cell (4 atoms): 9 s on 32 vCPUs (AMD EPYC)."]}